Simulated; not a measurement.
{"formula": "Y3Si5ON9", "space_group": "Pbcm", "property": "elastic stiffness", "method": {"name": "r²SCAN, from the stresses under strains of about 1% with the atoms relaxed, at 0 K", "program": "dft", "known_error": "In our tests of r²SCAN on semiconductors and insulators without moments, the bulk modulus was typically 6% from the measured one (167 crystals), and the shear modulus 4%, mostly too high (57)."}, "notes": ["The constants are the independent ones, in Voigt's notation, with x along a and y in the plane of a and b.", "The first three moduli are a polycrystal's, as Hill's means of Reuss's and Voigt's bounds, and they give the sound speeds and the Debye temperature. The hydrostatic bulk modulus is a single crystal's, in the limit of zero pressure. The minimum conductivity is Cahill's estimate of what vibrations alone would carry in the same solid fully disordered, at high temperature, and isn't the crystal's.", "An elastically stable crystal can still have unstable vibrations.", "The remaining notes are on the crystal's structure and ground state.", "The gap in r²SCAN is typically 20 to 30% too narrow, by our tests."], "structure": {"cell": {"a": 4.974, "b": 16.15, "c": 10.664}, "sites": [["Y", "4d", 0.2961, 0.204, 0.25], ["Y", "8e", 0.3375, 0.0999, 0.5713], ["Si", "4c", 0.8176, 0.25, 0], ["Si", "4d", 0.2511, 0.83, 0.25], ["Si", "4d", 0.3901, 0.027, 0.25], ["Si", "8e", 0.1042, 0.5762, 0.1037], ["O", "4d", 0.0818, 0.3329, 0.25], ["N", "4a", 0, 0, 0], ["N", "4d", 0.0588, 0.0629, 0.25], ["N", "4d", 0.404, 0.9242, 0.25], ["N", "8e", 0.0231, 0.1706, 0.056], ["N", "8e", 0.3895, 0.7176, 0.621], ["N", "8e", 0.4471, 0.5676, 0.1203]], "relaxed_in": "r²SCAN", "starting_structure": "a measured one from the Crystallography Open Database"}, "values": {"bulk_modulus_GPa": 185, "shear_modulus_GPa": 118, "young_modulus_GPa": 291, "poisson_ratio": 0.24, "elastically_stable": true, "elastic_constants_GPa": {"C11": 324, "C12": 91.1, "C13": 107, "C22": 370, "C23": 117, "C33": 344, "C44": 117, "C55": 119, "C66": 112}, "density_g_per_cm3": 4.26, "hydrostatic_bulk_modulus_GPa": 184, "bulk_modulus_bounds_GPa": [184, 185], "shear_modulus_bounds_GPa": [117, 118], "universal_anisotropy_index": 0.02, "bulk_over_shear_modulus": 1.57, "young_moduli_along_x_y_z_GPa": [282, 320, 287], "linear_compressibilities_along_x_y_z_per_TPa": [2.06, 1.66, 1.71], "longitudinal_sound_speed_km_per_s": 8.96, "transverse_sound_speed_km_per_s": 5.26, "mean_sound_speed_km_per_s": 5.83, "debye_temperature_K": 760, "minimum_lattice_thermal_conductivity_W_per_m_K": 2.1}, "ground_state": {"method": "r²SCAN", "program": "dft", "energy_above_hull_meV_per_atom": 0, "magnetic_order": "none"}, "run_times": {"this_property": ["r²SCAN relaxation in a fixed cell for the elastic constants, 4 runs (72 atoms, 30 k-points): from 30 s to 72 s (both of those: 6 steps) on 16 vCPUs (AMD EPYC), summing to 3.8 min.", "r²SCAN relaxation in a fixed cell for the elastic constants, 2 runs (72 atoms, 30 k-points, 5 steps): 5 s each on one H100 GPU.", "r²SCAN relaxation in a fixed cell for the elastic constants (72 atoms, 30 k-points, 3 steps): 2.0 min on 4 vCPUs (Intel Xeon Platinum 8375C).", "Together these used 69 vCPU-minutes and 10 s of an H100."]}}